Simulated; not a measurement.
{"formula": "ScZn11Al", "space_group": "C2/m", "property": "electric field gradients and quadrupole couplings", "method": {"name": "r²SCAN", "program": "dft", "known_error": "In our tests on 74 crystals, 83 quadrupole couplings of various elements lay typically 10% from the measured ones, and within 25% four times in five, though small ones can be far off."}, "notes": ["The gradients are for atoms at rest. Vzz is the tensor's principal value of largest size. A coupling is the size of eQVzz/h, for the isotope's tabulated quadrupole moment Q (Stone, IAEA, INDC(NDS)-0833, 2021). A site's number counts its element's sites in the structure's order.", "At Sc, Zn1, Zn2, Zn3 and Zn4, a coarser mesh of k-points may change the gradient by up to a quarter, or by 0.04 × 10²¹ V/m² where it is small."], "caution": "Some of these results are doubtful; see the notes after them.", "structure": {"cell": {"a": 5.175, "b": 12.223, "c": 6.626, "beta": 112.64}, "sites": [["Sc", "2a", 0, 0, 0], ["Zn", "2d", 0, 0.5, 0.5], ["Zn", "4e", 0.25, 0.25, 0], ["Zn", "8j", 0.1043, 0.3919, 0.2133], ["Zn", "8j", 0.1762, 0.1767, 0.3507], ["Al", "2c", 0, 0, 0.5]], "relaxed_in": "r²SCAN", "starting_structure": "a calculated one from the Alexandria database"}, "values": {"sites": {"Sc": {"Vzz_1e21_V_per_m2": 0.46, "asymmetry": 0.01, "isotope": "45Sc", "quadrupole_coupling_size_MHz": 2.46, "highest_NQR_line_MHz": 0.526}, "Zn1": {"Vzz_1e21_V_per_m2": -1.36, "asymmetry": 0.5, "isotope": "67Zn", "quadrupole_coupling_size_MHz": 4.0, "highest_NQR_line_MHz": 1.15}, "Zn2": {"Vzz_1e21_V_per_m2": -1.15, "asymmetry": 0.66, "isotope": "67Zn", "quadrupole_coupling_size_MHz": 3.39, "highest_NQR_line_MHz": 0.947}, "Zn3": {"Vzz_1e21_V_per_m2": 1.74, "asymmetry": 0.32, "isotope": "67Zn", "quadrupole_coupling_size_MHz": 5.13, "highest_NQR_line_MHz": 1.51}, "Zn4": {"Vzz_1e21_V_per_m2": 3.61, "asymmetry": 0.82, "isotope": "67Zn", "quadrupole_coupling_size_MHz": 10.7, "highest_NQR_line_MHz": 2.9}, "Al": {"Vzz_1e21_V_per_m2": -0.46, "asymmetry": 0.2, "Vzz_axis": "at 32° to its shortest bond (to Zn)", "isotope": "27Al", "quadrupole_coupling_size_MHz": 1.62, "highest_NQR_line_MHz": 0.482}}}, "ground_state": {"method": "r²SCAN", "program": "dft", "energy_above_hull_meV_per_atom": 11, "magnetic_order": "none"}, "notes_on_the_results": {"notes": ["At Al, a coarser mesh of k-points changes the gradient by 7%.", "By Löwdin's projections, Al's p orbital along the axis of Vzz holds 1.21 electrons, and the two across it 1.20 each on average. These counts move charge from anions to cations, so they compare only between sites with like neighbours, and to about 0.03 electron. In our tests an imbalance of under 0.2 electron followed the gradient poorly.", "Where the asymmetry is near 1, Vzz's sign and axis say little."]}, "run_times": {"this_property": ["r²SCAN single point with electric field gradients, 2 runs (13 atoms): 16 s (450 k-points) and 28 s (960 k-points) on 16 vCPUs (AMD EPYC).", "r²SCAN single point (13 atoms, 450 k-points): 21 s on 16 vCPUs (AMD EPYC).", "Together these used 17 vCPU-minutes."]}}